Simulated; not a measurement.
{"formula": "YNi5Sn2", "space_group": "Immm", "property": "Mössbauer parameters", "of": {"nucleus": "119Sn"}, "method": {"name": "r²SCAN", "program": "dft", "known_error": "In our tests its isomer shifts missed 27 measured ones by 0.12 mm/s on average, and its splittings were typically a quarter off, and too large for tin(II)."}, "notes": ["The parameters are for atoms at rest. Velocities are for the γ ray of 23.87 keV. The splitting has the sign of eQVzz, for the excited level's tabulated quadrupole moment Q of −132 mb (Stone, IAEA, INDC(NDS)-0833, 2021).", "The isomer shift is against CaSnO₃ or SnO₂, from the density at the nucleus by a straight line that is fitted to the measured shifts of 27 sites. How well it ranks similar crystals hasn't been tested.", "Spin–orbit coupling is left out, which can move the gradients at and beside Sn. In our tests it moved some heavy elements' by next to nothing, and Bi's in Bi₂Se₃ by over half."], "caution": "The crystal's structure or ground state is in some doubt; see the notes after the results.", "values": {"sites": {"Sn": {"isomer_shift_mm_per_s": 1.68, "quadrupole_splitting_mm_per_s": 0.98, "Vzz_1e21_V_per_m2": -11.2, "asymmetry": 0.59, "Vzz_axis": "along c (towards a neighbouring Ni)"}}}, "structure": {"cell": {"a": 3.731, "b": 6.427, "c": 10.558}, "sites": [["Y", "2a", 0, 0, 0], ["Ni", "2d", 0.5, 0, 0.5], ["Ni", "8l", 0, 0.1877, 0.3866], ["Sn", "4j", 0.5, 0, 0.2576]], "relaxed_in": "r²SCAN", "starting_structure": "a calculated one from the Alexandria database"}, "ground_state": {"method": "r²SCAN", "program": "dft", "energy_above_hull_meV_per_atom": 132, "magnetic_order": "none"}, "notes_on_the_results": {"notes": ["By Löwdin's projections, Sn's valence shell holds 1.47 s and 3.04 p electrons, of which the p orbital along the axis of Vzz holds 1.11 electrons, and the two across it 0.97 each on average. These counts move charge from anions to cations, so they compare only between sites with like neighbours, and to about 0.03 electron. In our tests an imbalance of under 0.2 electron followed the gradient poorly. In a few test crystals an s electron was worth about +3.6 mm/s of shift, and a p electron −0.4.", "The remaining notes are on the crystal's structure and ground state.", "Started from a learned potential's guess instead, DFT relaxes the crystal into another form, with space group Immm and 15.64 Å³ per atom, which is 16 meV per atom lower, and which the energy above the hull doesn't count."]}, "run_times": {"this_property": ["r²SCAN single point with electric field gradients, 2 runs (8 atoms): 22 s (1,600 k-points) and 41 s (3,072 k-points) on 16 vCPUs (Intel Xeon).", "r²SCAN single point (8 atoms, 800 k-points): 71 s on 4 vCPUs (Intel Xeon).", "Together these used 22 vCPU-minutes."]}}